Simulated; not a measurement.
{"formula": "Zn5Al", "space_group": "Cmmm", "property": "relaxed structure and formation energy", "method": {"name": "r²SCAN", "program": "dft", "known_error": "On alloys and other crystals with few anions or none in our tests, it missed measured formation enthalpies by 0.05 eV per atom and volumes by 1.5% on average. Its competing phases and elements may have used any of our builds. Put on one zero, their energies agreed within 0.13 meV per atom in nine of ten, but about one magnetic run in fifty ended in another state."}, "notes": ["A learned potential took the relaxation's first steps, and DFT finished it. No distortion of lower symmetry was looked for, except any that an order of spins or orbitals brings, so the crystal may be unstable against one.", "The hull is built from a list of measured and predicted phases of these elements, in the same method. Most of those were relaxed by a learned potential and then loosely by DFT, which in a few left the potential's cell as it was.", "The states at the Fermi level are averaged over about 0.1 eV.", "A label such as Zn1 counts that element's sites, in the structure's order.", "The formation energy is relative to hcp Zn and fcc Al."], "caution": "Some of these results are doubtful; see the notes after them.", "values": {"formation_energy_eV_per_atom": 0.037, "energy_above_hull_meV_per_atom": 37, "cohesive_energy_eV_per_atom": 1.79, "band_gap_eV": 0.0, "states_at_fermi_level_per_eV_per_atom": 0.3, "unenhanced_sommerfeld_coefficient_mJ_per_K2_per_mol_of_atoms": 0.71, "density_g_per_cm3": 6.66, "volume_Å3_per_atom": 14.69, "magnetic_order": "none", "dimensions_of_bonding": 3, "is_polar": false, "nearest_neighbours_Å": {"Zn–Zn": 2.74, "Zn–Al": 2.75}, "neighbours": {"Zn1": "4 Al at 2.75 Å and 8 Zn at 2.76 Å [cuboctahedron]", "Zn2": "10 Zn (4 at 2.74, 4 at 2.75 and 2 at 2.76 Å) and 2 Al at 2.76 Å [cuboctahedron]", "Zn3": "10 Zn (4 at 2.74, 4 at 2.75 and 2 at 2.76 Å) and 2 Al at 2.76 Å [cuboctahedron]", "Al": "12 Zn (4 at 2.75 and 8 at 2.76 Å) [cuboctahedron]"}, "shortest_distances_of_other_pairs_Å": {"Al–Al": 3.88}, "lowest_mixture_of_other_formulas": [{"formula": "Zn", "share_of_atoms": 0.833}, {"formula": "Al", "share_of_atoms": 0.167}], "energy_above_that_mixture_meV_per_atom": 37}, "structure": {"cell": {"a": 3.884, "b": 11.686, "c": 3.885}, "sites": [["Zn", "2a", 0, 0, 0], ["Zn", "4i", 0, 0.3325, 0], ["Zn", "4j", 0, 0.1675, 0.5], ["Al", "2c", 0.5, 0, 0.5]], "relaxed_in": "r²SCAN", "before_relaxation": {"source": "a calculated one from the Alexandria database", "space_group": "Cmmm", "cell": {"a": 3.969, "b": 11.875, "c": 3.931}, "sites": [["Zn", "2a", 0, 0, 0], ["Zn", "4i", 0, 0.3321, 0], ["Zn", "4j", 0, 0.1678, 0.5], ["Al", "2c", 0.5, 0, 0.5]]}}, "notes_on_the_results": {"notes": ["Another structure of this formula, one from Alexandria in space group P4/mmm, lies 4 meV per atom below the crystal, which counts as a tie, and has nearly the same volume.", "No lower state came from starting with parallel spins."]}, "run_times": {"relaxation_and_ground_state": ["The learned potential PET-MAD, first guess at the structure, which DFT may not use (6 atoms): 8 s on 4 vCPUs (AMD EPYC).", "r²SCAN single point, 5 runs (6 atoms): from 11 s (120 k-points, spin-polarised) to 21 s (972 k-points) on 4 vCPUs (Intel Xeon), summing to 75 s.", "r²SCAN relaxation (6 atoms, 480 k-points, 6 steps): 17 s on 4 vCPUs (Intel Xeon).", "r²SCAN relaxation (6 atoms, 972 k-points, 5 steps): 11 s on 16 vCPUs (Intel Xeon).", "r²SCAN single point with band energies (6 atoms, 480 k-points, bands at 375 k-points): 9 s on 16 vCPUs (Intel Xeon).", "Together these used 12 vCPU-minutes."]}}